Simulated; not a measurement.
{"formula": "CsErS2", "space_group": "P6_3/mmc", "property": "refractive index and optical absorption", "method": {"name": "r²SCAN+rVV10 by independent particles, moved to HSE06's gap, without excitons, local fields, phonons or spin–orbit coupling", "program": "our DFT code"}, "notes": ["The 4f electrons of Er are held in the core, so every transition from or to them is missing, and the real crystal can absorb light below these onsets.", "The onsets share the error of HSE06's gap. In our tests on six semiconductors with 4f electrons in the core, HSE06's gap was narrower than the measured one, mostly an edge of absorption, by 0.35 eV on average and by up to 0.6.", "The remaining notes are on the crystal's structure and ground state.", "Er is calculated as trivalent, with its 4f electrons held in the core, so their moment and levels are left out. Its PAW file is pslibrary's, regenerated with an added f projector that was set by agreement with VASP.", "The gap in r²SCAN+rVV10 is usually too narrow, but the 4f levels that are left out, above all Pr's and Tb's, can really lie inside a wide gap, and make the real one narrower still."], "values": {"refractive_index_at_long_wavelengths": 2.18, "electronic_permittivity": 4.74, "refractive_index_at_589_nm": 2.27, "refractive_index_at_589_nm_by_polarisation": {"across c": 2.29, "along c": 2.23}, "birefringence_at_long_wavelengths": 0.044, "birefringence_at_589_nm": 0.055, "abbe_number": 17, "onset_of_direct_absorption_at_1_per_μm_eV": 3.82, "onset_above_band_gap_eV": 0.74, "onset_of_direct_absorption_at_10_per_μm_eV": 3.96, "direct_absorption_at_589_nm_per_μm": 0, "efficiency_of_an_ideal_solar_cell_0.5_μm_thick_by_direct_absorption_percent": 0.2}, "structure": {"cell": {"a": 4.014, "c": 15.987}, "sites": [["Cs", "2c", "1/3", "2/3", 0.25], ["Er", "2a", 0, 0, 0], ["S", "4f", "1/3", "2/3", 0.5909]], "relaxed_in": "r²SCAN+rVV10", "starting_structure": "a calculated one from the Open Quantum Materials Database"}, "ground_state": {"method": "r²SCAN+rVV10", "program": "our DFT code", "energy_above_hull_meV_per_atom": 0, "magnetic_order_without_4f_moments": "none"}, "notes_on_the_results": {"notes": ["Every transition is moved up by 0.65 eV, which makes the least direct gap 3.82 eV, as in HSE06. The band gap in HSE06 is 3.07 eV, and without phonons nothing is absorbed between the two.", "The transition across r²SCAN+rVV10's least direct gap, at M, is allowed: its Kane energy 2|p|²/m is 2.65 eV, as a mean over polarisations (2.3 across c and 3.3 along c). That is summed over the 2 transitions within about 0.03 eV of the lowest.", "Up to 11 eV, the mean ε₂, smoothed, has peaks of 5.1 at 4.9 eV, 8.3 at 7.2 eV and 7.7 at 8.0 eV.", "Sunlight (AM1.5G) offers 1.5 mA/cm² above the band gap of 3.07 eV, of which a film 500 nm thick on a mirror, with no reflection at its front, absorbs 0.1 by direct transitions. With only the radiative loss of a perfect absorber with that gap, a film's efficiency would be 0.2%. With so indirect a gap a real film also absorbs with a phonon's help, as silicon does, and could be far more efficient."], "on_the_method": {"known_error": "We have no test with 4f electrons held in the core, and in our tests on 54 other crystals with direct gaps over 1.2 eV, it missed the refractive index measured below the gap by 3% on average."}}, "run_times": {"this_property": ["Our DFT code, HSE06 single point (8 atoms, 72 k-points): 23 s on 16 vCPUs (AMD EPYC).", "Our DFT code, r²SCAN+rVV10 single point with independent-particle optics, 2 runs (8 atoms, 98 k-points): 16 s (1 k-point for the optics, 28 empty bands) and 2.1 min (51 empty bands) on 4 vCPUs (AMD EPYC).", "Together these used 15 vCPU-minutes."]}}